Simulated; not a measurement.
{"formula": "Cu2CdGeTeS3", "space_group": "Cm", "property": "point defect", "of": {"defect": "N on Te's site"}, "method": {"name": "HSE06 supercell at one k-point, with the atoms held where r²SCAN left them after a search in PBEsol, and corrected for its size", "program": "VASP 6.6.1, with our DFT code for the band gap and the permittivities, and pydefect 0.10.1 for the correction"}, "notes": ["Charges from +1 to −1 were calculated, in a supercell of 48 atoms whose images lie 10.4 Å apart. There, at one mean-value k-point, away from Γ, VASP relaxed eight defect structures with PBEsol, and then, with r²SCAN, the best at each charge that the defect held. A relaxation stops, often at its first step in the second functional, once it is predicted to gain under 4 meV more in the first or 8 meV in the second, and that gain is counted. One that runs out of steps may have up to 50 meV left. The size correction (after Kumagai and Oba) uses a static permittivity of 11.2 to 11.7 by axis, from our DFT code's perturbation theory with r²SCAN. That functional gives this crystal a direct gap of only 0.50 eV, so the permittivity is a rough one, from a coarse k-mesh that avoids the points of high symmetry.", "Only the nearest neighbours are listed, so longer bonds may be left out.", "A shallow level's depth isn't the hybrid's own, since the model takes its mass and permittivity from the study in r²SCAN.", "The remaining notes are on the crystal's structure and ground state.", "r²SCAN puts Cu's and Ag's filled d levels too high, so such a compound's gap is typically 0.6 to 1.1 eV too narrow, and can close."], "caution": "Some of these results are doubtful; see the notes after them.", "values": {"host_band_gap_eV": 1.2, "stable_charges": [0, -1], "transition_levels": [{"charges": "0/-1", "above_valence_band_eV": 0.05, "below_conduction_band_eV": 1.15, "kind": "shallow acceptor"}]}, "structure": {"cell": {"a": 8.033, "b": 7.992, "c": 6.672, "beta": 125.58}, "sites": [["Cu", "4b", 0, 0.2234, 0], ["Cd", "2a", 0.4881, 0, 0.4547], ["Ge", "2a", 0.9656, 0, 0.4669], ["Te", "2a", 0.3575, 0, 0.7596], ["S", "2a", 0.8784, 0, 0.7346], ["S", "4b", 0.3474, 0.2754, 0.2073]], "relaxed_in": "r²SCAN", "starting_structure": "a calculated one from the Open Quantum Materials Database"}, "ground_state": {"method": "r²SCAN", "program": "our DFT code", "energy_above_hull_meV_per_atom": 41, "magnetic_order": "none"}, "notes_on_the_results": {"notes": ["VASP then ran HSE06 on two of the defect's structures and on the perfect cell, with the atoms held. Those are the states that were stable in r²SCAN or might become so, and the hybrid hasn't tested any other charge. The valence-band top is the perfect cell's highest level, moved by r²SCAN's step from its k-point to the true top, and the gap of 1.2 eV is HSE06's by our DFT code. These values leave out spin–orbit coupling, which hardly changes the ground state's gap.", "As the Fermi level rises through the gap, the defect's charge goes from 0 to −1. (0/−1) is shallow: no deeper state of its hole was found, and a hydrogen-like model with a calculated band mass of 0.5 free-electron masses binds it by roughly 0.052 eV. No positive state was found to be stable in the gap.", "Counting from the valence-band top, the study from r²SCAN's energies, in the same gap, has (0/−1) shallow, about 0.052 eV from the valence-band top by a hydrogen-like model.", "At a charge of −1, it has 1 Ge at 1.84 Å, 2 Cu at 1.99 Å and 1 Cd at 2.23 Å, where Te had 1 Ge at 2.56 Å, 2 Cu at 2.58 Å and 1 Cd at 2.78 Å, and lies 0.3 Å off the site, and 2 Cu atoms have moved 0.7 Å towards the defect's site.", "In HSE06 some of the charge is in a band at a charge of 0, so that state is left out.", "These further numbers aren't settled. A state at a charge of 0 isn't counted, since some of the charge is in a band. If it is counted, then by HSE06's own states, at 0 and −1, (0/−1) lies 0.04 eV above the valence-band top. The energy of so spread a hole depends on the cell. At its one k-point, the perfect crystal's highest filled level lies 0.17 eV below the valence-band top, and the hole gains up to 0.13 eV by exchange with itself."], "on_the_method": {"known_error": "Only two deep acceptors' levels were checked, which were 0.06 and 0.13 eV deeper than measured."}}, "run_times": {"this_property": ["Our DFT code, r²SCAN single point (8 atoms, 60 k-points): 6 s on 4 vCPUs (AMD EPYC).", "Our DFT code, HSE06 single point with band energies (8 atoms, 80 k-points, bands at 1 k-point): 44 s on 16 vCPUs (AMD EPYC).", "Our DFT code, r²SCAN single point with band energies (8 atoms, 5×5×5 k-mesh, bands at 4 k-points): 11 s on 4 vCPUs (AMD EPYC).", "Our DFT code, r²SCAN DFPT permittivity and Born charges with their ground state (8 atoms, 48 k-points): 69 s on 16 vCPUs (AMD EPYC).", "Our DFT code, r²SCAN DFPT Γ-point phonons with their ground state (8 atoms, 48 k-points): 9.9 min on 16 vCPUs (AMD EPYC).", "pydefect, finite-size charge corrections, 8 runs: 1 to 2 s each on 4 vCPUs, summing to 15 s.", "Its runs, timed or not, include those on the perfect crystal, and the semilocal search for the defect's structures."]}}